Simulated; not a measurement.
{"material": "amorphous SiO₂/largely crystalline HfO₂ with an oxide layer of 50% B and 50% Ba, at 10.9×10¹⁴ cations/cm²", "family": "thinner and thicker dipole layers between amorphous silica and largely crystalline hafnia", "design": {"dopant": "B", "codopant": "Ba", "share": 50, "cations": 12}, "added_cations_1e14_per_cm2": {"B": 5.44, "Ba": 5.44}, "method": "Learned potentials made this structure. NEP89 quenched the two films, and PET-MAD relaxed them, and then, with every mass set to 25 u, melted the middle of the stack at 5000 K, held it at 3200 K for 4.5 ps, cooled it to 1400 K in 9 ps and then to 100 K, and relaxed it. r²SCAN at 500 eV (PAW, Γ point, dipole correction) then relaxed it for up to 12 steps, towards 0.12 eV/Å. Atoms tagged 0 stayed where the potentials put them, and those tagged 2 moved as one body. The undoped stacks' and crystalline oxides' values were calculated beforehand in the DFT code, with the same PAW files. A threshold shift is the vacuum step of a blank, which is the same stack with a layer of HfO₂, less this stack's. The blank's layer has as many cations as this one. What HSE06 adds to the blank is taken from a blank with eight. No cell was tested for whether bonds still join the silica to the hafnia.", "check_against_measurements": "At this dose the method failed its check. With La, Al and Y, mean shifts from the blank were 0.37 V off, where predicting no shift gives 0.29, though the three came out in the measured order. From the stack with no layer, which wasn't the check's zero, they were 0.20 V off. The measured values were interpolated or scaled from other doses, and the other elements and quantities are unchecked at this one. No measured shift was compared for B. No measured shift was compared for Ba.", "limits": "There is no silicon channel, gate metal or fixed charge, and the layer was put at the interface by hand. The potentials have no explicit long-range electrostatics. PET-MAD's energies favour large dipoles more than r²SCAN's do, so it probably exaggerates differences between layers. The slab's free faces can set its gap. The melt's height is fixed by an assumed volume for each oxide, which the added thickness mostly repeats.", "note": "This is one small glass. Its step scatters from glass to glass by 0.6 to 1.2 V, depending on the layer, so only the mean of many is a prediction. A state's shares are as the DFT code divides it among the atoms, and another division would give other shares.", "zero_of_the_shifts": "The blank only adds HfO₂ to HfO₂, which should shift nothing, yet its vacuum step lies 0.41 ± 0.05 V from that of the stack with no layer, for an unknown cause. So the zero of these shifts is unsure by about that much, and those from the blank were mostly more negative than the measured ones.", "threshold_shift_of_all_cells_V": {"mean": -1.171, "standard_error": 0.091, "cells": 126, "mean_from_the_stack_with_no_layer": -0.758}, "r2SCAN": {"vacuum_step_hafnia_less_silica_eV": -0.175, "slab_gap_eV": 4.052, "highest_filled_state_shares": {"O": 0.95, "Si": 0.0, "Hf": 0.05, "B": 0.0, "Ba": 0.0}, "lowest_empty_state_shares": {"O": 0.63, "Si": 0.11, "Hf": 0.03, "B": 0.02, "Ba": 0.21}, "threshold_shift_V": -1.695, "largest_force_left_eV_per_angstrom": 1.049, "dopants": {"B": {"effective_coordination_number": 2.92, "oxygen_bond_angstrom": 1.369, "share_of_its_oxygens_on_Si": 0.38, "share_of_its_oxygens_on_Hf": 0.38}, "Ba": {"effective_coordination_number": 5.82, "oxygen_bond_angstrom": 2.73, "share_of_its_oxygens_on_Si": 0.45, "share_of_its_oxygens_on_Hf": 0.41}}, "Si_O_Si_bridges": 42, "oxygens_on_one_Si": 12, "O_O_bonds": 0}, "structure_from_the_learned_potentials": {"cell_angstrom": [10.5, 10.5, 30.0], "elements": "O Si Si O Si Si O O O O O O O O Si Si O Si O O Si O Si O O O O O O O O O Si Si Si Si O Si O O O O O O O O O Si Si Si O O Si O Si Si Si O O Si O Si O O O O O O O O Si O O O O Hf O Hf Hf O O Hf O O Hf O O O O O O O O O Hf O O O O Hf Hf O Hf Hf Hf O O Hf O Hf O O Hf Hf Hf O Hf O Hf Hf O Hf O O O O O O O O O O O O Hf O O Hf O O Hf Hf O O O O O O B B Ba O O O Ba Ba O B O O O O O O B B O Ba B Ba Ba", "tags": "001111010100100111101010100001111000001110011111100001000101111000001001212112212111211222221112121212211222212222211212111111122121111222211212111111111111111111111111111", "positions_angstrom": [[3.792, 8.636, 7.456], [7.759, 6.128, 5.723], [9.854, 1.356, 9.349], [5.784, 9.425, 12.225], [0.091, 8.762, 8.752], [2.069, 9.441, 10.878], [2.529, 9.743, 5.527], [3.888, 5.06, 9.628], [0.84, 8.974, 7.33], [9.699, 7.366, 8.849], [9.82, 1.981, 7.859], [0.315, 0.647, 5.839], [1.268, 8.463, 9.858], [5.934, 2.507, 5.433], [5.158, 8.145, 8.197], [6.36, 9.363, 10.707], [0.061, 3.053, 14.959], [3.17, 1.169, 8.859], [6.382, 3.025, 9.45], [5.305, 6.587, 7.815], [0.849, 2.759, 11.734], [7.894, 6.068, 7.334], [6.761, 3.352, 14.569], [7.062, 10.428, 5.387], [8.678, 4.752, 9.392], [6.581, 5.103, 5.275], [7.075, 1.338, 7.585], [5.059, 8.904, 5.15], [7.426, 7.683, 5.314], [2.94, 8.591, 11.947], [3.63, 7.796, 14.474], [6.192, 0.432, 10.072], [7.833, 3.485, 10.048], [0.003, 4.905, 5.862], [1.467, 10.311, 6.612], [2.9, 5.617, 5.656], [6.392, 8.9, 7.455], [5.436, 4.038, 5.74], [4.213, 3.368, 11.627], [1.101, 7.606, 13.744], [5.249, 8.494, 9.758], [0.161, 3.307, 5.709], [8.515, 2.015, 5.536], [0.501, 1.916, 10.371], [0.845, 10.046, 11.794], [8.57, 2.041, 10.06], [2.915, 2.636, 9.461], [0.993, 0.311, 13.275], [6.102, 1.5, 8.86], [7.073, 1.446, 5.966], [10.377, 5.223, 7.461], [4.625, 1.343, 8.164], [3.629, 8.592, 5.82], [7.628, 4.037, 11.533], [6.535, 8.962, 5.816], [9.963, 1.967, 6.239], [4.356, 5.309, 8.08], [1.773, 4.041, 11.259], [9.2, 5.596, 5.141], [3.186, 3.857, 10.45], [2.967, 0.079, 10.1], [2.468, 8.399, 13.565], [9.929, 10.214, 9.177], [1.372, 5.433, 5.188], [4.016, 4.548, 5.069], [2.956, 5.472, 7.282], [5.168, 4.098, 7.356], [2.117, 0.875, 7.685], [10.19, 0.303, 14.128], [3.246, 7.139, 5.248], [9.157, 5.873, 8.314], [1.686, 1.745, 12.729], [4.292, 7.49, 24.931], [7.825, 6.206, 12.539], [0.795, 10.305, 24.886], [6.016, 0.143, 20.853], [4.3, 9.202, 21.291], [0.794, 3.685, 23.396], [4.295, 8.936, 23.409], [9.432, 4.049, 19.27], [6.046, 5.1, 22.915], [2.546, 5.328, 20.707], [7.73, 9.202, 21.269], [7.837, 1.222, 21.123], [4.293, 3.684, 23.398], [0.503, 2.751, 17.267], [9.531, 9.265, 19.396], [6.046, 10.35, 22.925], [0.793, 5.05, 24.871], [7.792, 10.304, 24.886], [7.796, 5.051, 24.871], [2.544, 5.099, 22.915], [7.809, 3.975, 21.291], [9.507, 1.495, 19.188], [2.525, 0.201, 20.777], [7.791, 2.246, 24.927], [7.408, 2.488, 17.457], [7.791, 7.491, 24.93], [6.178, 4.095, 19.291], [6.043, 6.346, 24.501], [4.298, 7.98, 19.688], [4.292, 2.244, 24.929], [0.794, 8.938, 23.412], [0.807, 2.741, 19.385], [7.772, 2.645, 19.623], [2.545, 2.57, 23.114], [9.544, 7.824, 23.12], [7.794, 8.938, 23.41], [9.543, 10.35, 22.93], [6.046, 5.366, 20.782], [6.043, 7.823, 23.118], [2.543, 10.351, 22.927], [9.543, 6.345, 24.501], [9.542, 1.103, 24.51], [2.543, 6.346, 24.501], [2.598, 9.276, 19.307], [9.55, 5.331, 20.783], [0.794, 2.247, 24.926], [9.566, 0.166, 20.824], [6.043, 1.099, 24.508], [6.05, 1.555, 19.46], [7.68, 8.082, 19.567], [0.777, 6.506, 20.875], [2.529, 4.051, 19.178], [0.79, 3.976, 21.168], [2.61, 6.81, 19.097], [4.235, 1.246, 21.031], [9.543, 2.571, 23.116], [4.298, 10.302, 24.883], [8.31, 8.014, 17.36], [4.295, 5.05, 24.872], [7.84, 6.507, 20.88], [6.193, 2.112, 15.48], [0.835, 9.234, 21.257], [0.911, 8.06, 19.566], [9.544, 5.099, 22.914], [6.042, 2.571, 23.115], [7.792, 3.686, 23.397], [2.544, 7.825, 23.119], [4.292, 3.972, 21.16], [4.29, 2.672, 19.423], [2.544, 1.101, 24.509], [0.783, 1.288, 20.953], [0.794, 7.491, 24.93], [9.534, 6.801, 18.938], [5.987, 9.29, 19.303], [2.289, 10.042, 13.969], [4.274, 6.502, 21.043], [0.1, 3.609, 16.282], [7.138, 5.202, 12.071], [5.992, 7.342, 13.927], [5.808, 3.057, 13.23], [10.091, 3.26, 12.616], [8.321, 3.072, 14.204], [1.754, 6.434, 16.104], [9.512, 0.576, 16.64], [7.817, 8.777, 10.653], [9.661, 3.135, 13.936], [6.0, 6.81, 19.164], [10.288, 4.908, 16.416], [0.299, 8.085, 17.422], [6.522, 4.823, 15.103], [4.928, 2.576, 17.441], [5.704, 5.192, 12.175], [6.136, 2.374, 16.895], [9.549, 7.673, 17.799], [2.53, 1.556, 19.175], [9.69, 7.696, 11.867], [5.25, 3.91, 12.327], [4.47, 0.821, 12.965], [7.752, 5.227, 17.304]]}, "structure_after_r2SCAN": {"cell_angstrom": [10.5, 10.5, 30.0], "elements": "O Si Si O Si Si O O O O O O O O Si Si O Si O O Si O Si O O O O O O O O O Si Si Si Si O Si O O O O O O O O O Si Si Si O O Si O Si Si Si O O Si O Si O O O O O O O O Si O O O O Hf O Hf Hf O O Hf O O Hf O O O O O O O O O Hf O O O O Hf Hf O Hf Hf Hf O O Hf O Hf O O Hf Hf Hf O Hf O Hf Hf O Hf O O O O O O O O O O O O Hf O O Hf O O Hf Hf O O O O O O B B Ba O O O Ba Ba O B O O O O O O B B O Ba B Ba Ba", "tags": "001111010100100111101010100001111000001110011111100001000101111000001001212112212111211222221112121212211222212222211212111111122121111222211212111111111111111111111111111", "positions_angstrom": [[3.792, 8.636, 7.456], [7.759, 6.128, 5.723], [9.863, 1.324, 9.335], [5.219, 9.915, 12.147], [0.106, 8.741, 8.765], [2.109, 9.405, 10.884], [2.529, 9.743, 5.527], [3.898, 5.058, 9.618], [0.84, 8.974, 7.33], [9.655, 7.381, 8.853], [9.82, 1.981, 7.859], [0.315, 0.647, 5.839], [1.264, 8.44, 9.87], [5.934, 2.507, 5.433], [5.158, 8.145, 8.197], [6.086, 9.579, 10.81], [0.094, 3.358, 14.77], [3.176, 1.138, 8.866], [6.409, 3.06, 9.443], [5.305, 6.587, 7.815], [0.88, 2.784, 11.637], [7.894, 6.068, 7.334], [6.839, 3.542, 14.381], [7.062, 10.428, 5.387], [8.69, 4.712, 9.337], [6.581, 5.103, 5.275], [7.075, 1.338, 7.585], [5.059, 8.904, 5.15], [7.426, 7.683, 5.314], [2.862, 8.476, 11.983], [3.668, 7.977, 14.532], [6.287, 0.469, 9.969], [7.888, 3.452, 10.029], [0.003, 4.905, 5.862], [1.467, 10.311, 6.612], [2.9, 5.617, 5.656], [6.392, 8.9, 7.455], [5.436, 4.038, 5.74], [4.168, 3.369, 11.632], [1.087, 7.679, 13.87], [5.189, 8.544, 9.759], [0.161, 3.307, 5.709], [8.515, 2.015, 5.536], [0.54, 1.896, 10.3], [0.889, 10.086, 11.748], [8.581, 1.991, 10.042], [2.941, 2.612, 9.448], [0.992, 0.404, 13.19], [6.096, 1.558, 8.83], [7.073, 1.446, 5.966], [10.377, 5.223, 7.461], [4.625, 1.343, 8.164], [3.629, 8.592, 5.82], [7.793, 3.989, 11.517], [6.535, 8.962, 5.816], [9.963, 1.967, 6.239], [4.356, 5.309, 8.08], [1.758, 4.085, 11.154], [9.2, 5.596, 5.141], [3.191, 3.844, 10.421], [2.98, 0.002, 10.037], [2.437, 8.467, 13.636], [9.887, 10.172, 9.193], [1.372, 5.433, 5.188], [4.016, 4.548, 5.069], [2.956, 5.472, 7.282], [5.168, 4.098, 7.356], [2.117, 0.875, 7.685], [10.152, 0.499, 13.97], [3.246, 7.139, 5.248], [9.157, 5.873, 8.314], [1.733, 1.814, 12.66], [4.328, 8.376, 24.604], [7.872, 6.209, 12.413], [0.83, 11.19, 24.559], [6.065, 0.988, 20.526], [4.344, 10.079, 20.949], [0.83, 4.57, 23.069], [4.33, 9.822, 23.082], [9.475, 4.88, 18.948], [6.082, 5.985, 22.587], [2.58, 6.197, 20.392], [7.79, 10.069, 20.908], [7.867, 2.092, 20.818], [4.329, 4.569, 23.071], [0.627, 3.474, 17.036], [9.598, 10.104, 19.033], [6.081, 11.235, 22.597], [0.829, 5.936, 24.544], [7.827, 11.189, 24.558], [7.832, 5.937, 24.544], [2.58, 5.984, 22.588], [7.841, 4.855, 20.956], [9.524, 2.321, 18.886], [2.57, 1.062, 20.47], [7.827, 3.132, 24.6], [7.404, 3.337, 17.184], [7.827, 8.376, 24.602], [6.201, 4.951, 18.974], [6.078, 7.232, 24.174], [4.348, 8.841, 19.359], [4.327, 3.13, 24.602], [0.83, 9.824, 23.084], [0.831, 3.569, 19.111], [7.811, 3.504, 19.329], [2.58, 3.455, 22.786], [9.58, 8.709, 22.792], [7.829, 9.823, 23.082], [9.578, 11.236, 22.602], [6.084, 6.238, 20.454], [6.078, 8.709, 22.791], [2.578, 11.236, 22.599], [9.578, 7.23, 24.174], [9.578, 1.988, 24.183], [2.579, 7.231, 24.174], [2.632, 10.138, 18.982], [9.574, 6.19, 20.447], [0.829, 3.132, 24.598], [9.59, 1.001, 20.502], [6.078, 1.984, 24.18], [6.084, 2.4, 19.14], [7.719, 8.905, 19.221], [0.806, 7.376, 20.525], [2.532, 4.948, 18.824], [0.831, 4.854, 20.847], [2.665, 7.661, 18.778], [4.288, 2.116, 20.732], [9.578, 3.457, 22.788], [4.333, 11.188, 24.556], [8.39, 8.838, 17.014], [4.33, 5.935, 24.544], [7.868, 7.38, 20.574], [6.195, 2.421, 15.412], [0.865, 10.104, 20.923], [0.966, 8.925, 19.236], [9.58, 5.984, 22.586], [6.077, 3.456, 22.787], [7.828, 4.571, 23.069], [2.58, 8.71, 22.792], [4.311, 4.857, 20.832], [4.334, 3.529, 19.158], [2.579, 1.986, 24.181], [0.81, 2.142, 20.65], [0.829, 8.376, 24.603], [9.497, 7.569, 18.618], [6.039, 10.141, 18.955], [2.222, 10.115, 13.956], [4.314, 7.381, 20.72], [0.085, 4.142, 15.98], [7.248, 5.17, 11.948], [5.653, 7.47, 13.021], [5.932, 3.076, 13.056], [10.098, 3.278, 12.455], [8.374, 3.125, 14.102], [1.923, 6.634, 16.345], [9.47, 1.114, 16.47], [7.412, 8.776, 11.252], [9.692, 3.277, 13.772], [6.037, 7.656, 18.826], [10.166, 5.416, 15.946], [0.379, 8.757, 17.13], [6.544, 5.042, 14.749], [4.905, 3.399, 17.148], [5.807, 5.113, 11.845], [6.131, 3.07, 16.716], [9.602, 8.411, 17.476], [2.584, 2.427, 18.902], [9.635, 7.95, 12.143], [5.325, 3.873, 12.144], [4.412, 1.072, 13.836], [7.743, 5.986, 16.839]]}, "run_times": ["melt and quench of 2 cells with the learned potential PET-MAD, 64 runs (171 atoms): 2,115 to 7,243 s each on 4 vCPUs (AMD EPYC, Intel Xeon).", "r²SCAN relaxation, 126 runs (171 atoms): 145 to 894 s each on 16 vCPUs (AMD EPYC, Intel Xeon).", "HSE06 single point, 4 runs (171 atoms): 556 to 896 s each on 16 vCPUs (AMD EPYC, Intel Xeon)."]}